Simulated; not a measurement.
{"formula": "YPd2F8", "space_group": "C2/m", "property": "Bader charges", "method": {"name": "r²SCAN, with Bader's analysis of the density", "program": "our DFT code", "known_error": "In our tests on over 100 crystals, our DFT code's and VASP's mean charges of an element differed by 0.01 e in the median, and by about 0.3 e at most, in perchlorates, where our DFT code's match a calculation with all the electrons."}, "notes": ["Sites are numbered by element in the order of the structure's list, and are given only where an element's atoms differ by 0.05 e or more.", "A Bader charge is not an oxidation state: in a salt it's usually smaller, and in an alloy it also counts how the atoms share the space.", "Our own script averages the atoms' charges, and gives any maximum of the density on a bond between two like atoms of a non-metal or metalloid to those atoms.", "Electrons between the atoms, as in an electride, count as an atom's unless the density has a maximum there.", "The remaining notes are on the crystal's structure and ground state.", "Without a U, r²SCAN can turn an insulating oxide or halide with moments into a metal.", "r²SCAN can give a metal moments that are too large, or that the real one lacks, and can choose the wrong order."], "structure": {"cell": {"a": 9.282, "b": 7.097, "c": 4.913, "beta": 99.37}, "sites": [["Y", "2a", 0, 0, 0], ["Pd", "4i", 0.3792, 0, 0.738], ["F", "4i", 0.1666, 0, 0.7388], ["F", "4i", 0.4099, 0, 0.2527], ["F", "8j", 0.1188, 0.2224, 0.2506]], "relaxed_in": "r²SCAN", "starting_structure": "a calculated one from the Alexandria database"}, "values": {"mean_charges_e": {"Y": 2.43, "Pd": 1.43, "F": -0.66}, "charges_of_unlike_sites_e": {"F1": -0.69, "F2": -0.6, "F3": -0.68}, "mean_basin_volumes_Å3": {"Y": 12.6, "Pd": 14.0, "F": 14.9}}, "ground_state": {"method": "r²SCAN", "program": "our DFT code", "energy_above_hull_meV_per_atom": 111, "magnetic_order": "antiferromagnetic"}, "notes_on_the_results": {"notes": ["The remaining notes are on the crystal's structure and ground state.", "The ground state's Fermi level lies about 0.5 eV below a gap of about 0.4 eV, with 1 hole between them for every 11 atoms."]}, "run_times": {"this_property": ["Our DFT code, r²SCAN single point with Bader charges (11 atoms, 600 k-points, spin-polarised): 65 s on 16 vCPUs (AMD EPYC)."]}}